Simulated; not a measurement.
{"formula": "Pb2GeBr6", "space_group": "P-31m", "property": "band gap", "method": {"name": "HSE06, without phonons or spin–orbit coupling, but for the values that name the coupling", "program": "dft", "known_error": "In our tests on ten halides of Tl or Pb, HSE06 without spin–orbit coupling missed the measured gap by 0.3 eV on average, either way."}, "notes": ["The change that spin–orbit coupling makes to the gap is from HSE06 made self-consistent with it.", "In our tests on five halides of Tl or Pb, HSE06's gap with the coupling was 0.4 to 1.0 eV narrower than the measured one."], "structure": {"cell": {"a": 7.37, "c": 6.366}, "sites": [["Pb", "2c", "1/3", "2/3", 0], ["Ge", "1a", 0, 0, 0], ["Br", "6k", 0.3118, 0, 0.2603]], "relaxed_in": "r²SCAN+rVV10", "starting_structure": "a calculated one from the Alexandria database"}, "values": {"band_gap_eV": 2.96, "gap_type": "direct", "valence_top_at": "A", "conduction_bottom_at": "A", "least_direct_gap_eV": 2.96, "band_gap_with_spin_orbit_eV": 2.61, "least_direct_gap_with_spin_orbit_eV": 2.61}, "ground_state": {"method": "r²SCAN+rVV10", "program": "dft", "energy_above_hull_meV_per_atom": 40, "band_gap_eV": 2.46, "band_gap_with_spin_orbit_eV": 2.12, "magnetic_order": "none"}, "run_times": {"this_property": ["HSE06 single point with band energies, 2 runs (9 atoms): 13 s (12 k-points, bands at 1 k-point) and 27 s (36 k-points, bands at 3 k-points) on 16 vCPUs (Intel Xeon).", "HSE06+SOC single point with band energies (9 atoms, 12 k-points, bands at 1 k-point): 37 s on 16 vCPUs (AMD EPYC).", "Together these used 21 vCPU-minutes."]}}